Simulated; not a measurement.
{"formula": "TlPbDyCl6", "space_group": "P-31c", "property": "refractive index and optical absorption", "method": {"name": "r²SCAN+rVV10 by independent particles, moved to HSE06's gap, without excitons, local fields, phonons or spin–orbit coupling", "program": "Our DFT code (and our DFT code for the ground state's spin–orbit coupling)", "known_error": "We have no test with 4f electrons held in the core, and in our tests on 54 other crystals with direct gaps over 1.2 eV, it missed the refractive index measured below the gap by 3% on average."}, "notes": ["If p, d or f levels of Tl and Pb form a band edge, spin–orbit coupling mixes them, which can shrink the spread between polarisations. The 4f electrons of Dy are held in the core, so every transition from or to them is missing, and the real crystal can absorb light below these onsets.", "The onsets share the error of HSE06's gap. In our tests on ten halides of Tl or Pb, HSE06 without spin–orbit coupling missed the measured gap by 0.3 eV on average, either way.", "In our tests on five halides of Tl or Pb, HSE06's gap with the coupling was 0.4 to 1.0 eV narrower than the measured one.", "The remaining notes are on the crystal's structure and ground state.", "Dy is calculated as trivalent, with its 4f electrons held in the core, so their moment and levels are left out. Its PAW file is pslibrary's, regenerated with an added f projector that was set by agreement with VASP.", "The gap in r²SCAN+rVV10 is usually too narrow, but the 4f levels that are left out, above all Pr's and Tb's, can really lie inside a wide gap, and make the real one narrower still.", "With spin–orbit coupling a gap in r²SCAN+rVV10 is usually too narrow, so it needn't be nearer the real one than the gap without."], "values": {"refractive_index_at_long_wavelengths": 1.87, "electronic_permittivity": 3.48, "refractive_index_at_589_nm": 1.91, "refractive_index_at_589_nm_by_polarisation": {"across c": 1.93, "along c": 1.88}, "birefringence_at_long_wavelengths": 0.051, "birefringence_at_589_nm": 0.056, "abbe_number": 25, "onset_of_direct_absorption_at_1_per_μm_eV": 5.03, "onset_above_band_gap_eV": 0.04, "onset_of_direct_absorption_at_10_per_μm_eV": 5.46, "direct_absorption_at_589_nm_per_μm": 0, "efficiency_of_an_ideal_solar_cell_0.5_μm_thick_by_direct_absorption_percent": 0.0}, "structure": {"cell": {"a": 7.282, "c": 12.666}, "sites": [["Tl", "2b", 0, 0, 0], ["Pb", "2c", "1/3", "2/3", 0.25], ["Dy", "2d", "2/3", "1/3", 0.25], ["Cl", "12i", 0.0256, 0.3826, 0.6303]], "relaxed_in": "r²SCAN+rVV10", "starting_structure": "a calculated one from the Alexandria database"}, "ground_state": {"method": "r²SCAN+rVV10", "program": "Our DFT code, and our DFT code for spin–orbit coupling", "energy_above_hull_meV_per_atom": 57, "magnetic_order_without_4f_moments": "none"}, "notes_on_the_results": {"notes": ["Every transition is moved up by 0.56 eV, which makes the least direct gap 4.99 eV, as in HSE06. That is also its band gap.", "The transition across r²SCAN+rVV10's least direct gap, at Γ, is allowed: its Kane energy 2|p|²/m is 1.29 eV, as a mean over polarisations (0.00 across c and 3.9 along c).", "Some polarisation reaches 1 per μm at 4.99 eV, and at 5.31 eV all of them do, a spread of 0.32 eV. By axis, it is first reached at 5.31 eV across c and 4.99 eV along c.", "Up to 12 eV, the mean ε₂, smoothed by 0.1 eV, has peaks of 6.6 at 5.9 eV, 6.9 at 7.0 eV, 2.9 at 8.6 eV and 3.0 at 10.7 eV.", "The mean indices, the absorption, its onsets and the efficiency are from n and k averaged over the three principal polarisations, whose permittivities are the eigenvalues of the complex tensor. The electronic permittivity is the mean of those eigenvalues in the static limit, and so needn't be the mean index squared.", "Spin–orbit coupling, which is left out, narrows the least direct gap by an estimated 0.72 eV, and may move the onsets by as much. That estimate is from r²SCAN's gaps with and without the coupling, in our DFT code.", "The remaining notes are on the crystal's structure and ground state.", "The earlier builds can't add it with PAW files that hold 4f electrons in the core. The two runs' gaps are 3.67 eV with the coupling and 4.43 eV without it, and the gap that is given adds that change to the ground state's own."]}, "run_times": {"this_property": ["Our DFT code, HSE06 single point with band energies (18 atoms, 12 k-points, bands at 3 k-points): 2.1 min on 16 vCPUs (Intel Xeon).", "Our DFT code, r²SCAN+rVV10 single point with independent-particle optics (18 atoms, 48 k-points, 191 bands, k·p interpolation between the k-points): 3.9 min on 4 vCPUs (Intel Xeon).", "Our DFT code, r²SCAN+rVV10 single point with independent-particle optics (18 atoms, 48 k-points, 1 k-point for the optics, 58 empty bands): 1.8 min on 4 vCPUs (Intel Xeon).", "Together these used 56 vCPU-minutes."]}}